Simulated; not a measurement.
{"formula": "Ag2MgF4", "space_group": "Cmmm", "property": "Bader charges", "method": {"name": "r²SCAN, with Bader's analysis of the density", "program": "our DFT code", "known_error": "In our tests on over 100 crystals, our DFT code's and VASP's mean charges of an element differed by 0.01 e in the median, and by about 0.3 e at most, in perchlorates, where our DFT code's match a calculation with all the electrons."}, "notes": ["A Bader charge is not an oxidation state: in a salt it's usually smaller, and in an alloy it also counts how the atoms share the space.", "Our own script averages the atoms' charges, and gives any maximum of the density on a bond between two like atoms of a non-metal or metalloid to those atoms.", "The remaining notes are on the crystal's structure and ground state.", "r²SCAN puts Cu's and Ag's filled d levels too high, so such a compound's gap is typically 1 to 2 eV too narrow, and can close."], "structure": {"cell": {"a": 5.243, "b": 11.426, "c": 3.048}, "sites": [["Ag", "4i", 0, 0.173, 0], ["Mg", "2c", 0.5, 0, 0.5], ["F", "4g", 0.2537, 0, 0], ["F", "4j", 0, 0.3293, 0.5]], "relaxed_in": "r²SCAN", "starting_structure": "a calculated one from the Alexandria database"}, "values": {"mean_charges_e": {"Ag": 0.75, "Mg": 1.79, "F": -0.82}, "mean_basin_volumes_Å3": {"Ag": 18.0, "Mg": 4.4, "F": 12.7}}, "ground_state": {"method": "r²SCAN", "program": "our DFT code", "energy_above_hull_meV_per_atom": 41, "magnetic_order": "none"}, "run_times": {"this_property": ["Our DFT code, r²SCAN single point with Bader charges (7 atoms, 384 k-points): 9 s on 4 vCPUs (AMD EPYC)."]}}